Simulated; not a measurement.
{"formula": "Ga7BN8", "space_group": "Cm", "property": "point defect", "of": {"defect": "interstitial H"}, "method": {"name": "HSE06 supercell at one k-point, with the atoms relaxed from where r²SCAN left them after a search in PBEsol, and corrected for its size, with r²SCAN's changes of energy in a larger supercell of 128 atoms", "program": "VASP 6.6.1, with our DFT code for the band gap and the permittivities, and pydefect 0.10.1 for the correction", "known_error": "Hydrogen's levels were 0.09 eV from measured ones on average in eight semiconductors, though in wide gaps it came out deep where a shallow state is also seen; those tests had no larger supercell and no relaxation in the hybrid."}, "notes": ["Charges from +1 to −1 were calculated, in a supercell of 64 atoms whose images lie 9.6 Å apart. There, at one mean-value k-point, away from Γ, VASP relaxed 44 defect structures with PBEsol, and then, with r²SCAN, the best at each charge that the defect held. A relaxation stops, often at its first step in the second functional, once it is predicted to gain under 4 meV more in the first or 8 meV in the second, and that gain is counted. One that runs out of steps may have up to 50 meV left. The size correction (after Kumagai and Oba) uses a static permittivity of 10.2 to 10.7 by axis.", "Only its likeliest places were calculated, so a lower one may have been missed. Only the nearest neighbours are listed, so longer bonds may be left out.", "The remaining notes are on the crystal's structure and ground state.", "The gap in r²SCAN is typically 20 to 30% too narrow, by our tests."], "caution": "Some of these results are doubtful; see the notes after them.", "structure": {"cell": {"a": 10.127, "b": 6.215, "c": 7.377, "beta": 133.1}, "sites": [["Ga", "2a", 0, 0, 0], ["Ga", "2a", 0.0972, 0, 0.6761], ["Ga", "2a", 0.5184, 0, 0.0025], ["Ga", "4b", 0.2661, 0.2506, 0.5136], ["Ga", "4b", 0.3446, 0.2446, 0.1737], ["B", "2a", 0.5934, 0, 0.6744], ["N", "2a", 0.3287, 0, 0.0038], ["N", "2a", 0.4301, 0, 0.6711], ["N", "2a", 0.792, 0, 0.9683], ["N", "2a", 0.9101, 0, 0.6752], ["N", "4b", 0.0777, 0.2775, 0.5267], ["N", "4b", 0.1548, 0.2452, 0.1754]], "relaxed_in": "r²SCAN", "starting_structure": "an ordered model of a disordered alloy, made by putting other elements into a structure from the Materials Project or the Crystallography Open Database and relaxing it with the learned potential PET-OMat"}, "values": {"host_band_gap_eV": 3.43, "stable_charges": [1, -1], "transition_levels": [{"charges": "+1/-1", "above_valence_band_eV": 2.72, "below_conduction_band_eV": 0.7}]}, "ground_state": {"method": "r²SCAN", "program": "our DFT code", "energy_above_hull_meV_per_atom": 136, "magnetic_order": "none"}, "notes_on_the_results": {"notes": ["VASP then relaxed the perfect cell and three of the defect's structures in HSE06, on the same lattice. The perfect cell's atoms moved by up to 0.01 Å, which gained 0.00 eV, and the defect's structures were given the same moves beforehand. The valence-band top is the perfect cell's highest level, moved by r²SCAN's step from its k-point to the true top. The gap of 3.43 eV is HSE06's by our DFT code on r²SCAN's structure, plus the 0.03 eV by which relaxing widened it at the cell's k-point.", "With r²SCAN, VASP also relaxed the states that are stable or nearly so in a larger supercell, of 128 atoms whose images lie 11.9 Å apart, and corrected them likewise. That changed their energies by +0.11 eV at +1, +0.14 eV at 0 and +0.03 eV at −1. HSE06 wasn't run in that cell, and its energies at those charges are given the same changes.", "As the Fermi level rises through the gap, the defect's charge goes from +1 to −1. (+1/−1) lies 2.72 eV above the valence-band top and 0.70 eV below the conduction-band bottom. It takes more than one electron at once (negative U), and there the charge 0 lies 0.67 eV higher by a hydrogen-like estimate.", "Counting from the valence-band top, the study from r²SCAN's energies, in HSE06's gap of 3.40 eV on r²SCAN's structure, has (+1/−1) at 2.63 eV.", "At a charge of +1, it has 1 N at 1.02 Å, and one N atom has moved 0.9 Å towards it. At a charge of −1, it has 6 Ga at 2.02 to 2.31 Å and 3 N at 2.24 to 2.40 Å.", "The defect's own relaxation in HSE06 gained 0.01 eV at +1, 0.01 eV at 0 and 0.01 eV at −1.", "From H₂ gas at 1000 K and 1 bar, whatever else that would form, H⁺ costs −0.89 eV with the Fermi level at the valence-band top.", "HSE06 often makes so wide a gap too narrow, by a few tenths of an eV or, in the widest, by over 2 eV, so levels may lie further from one edge or both than is given, and one just inside the true gap may be missed."]}, "run_times": {"this_property": ["Our DFT code, r²SCAN single point (16 atoms, 63 k-points): 9 s on 4 vCPUs (AMD EPYC 9R45).", "Our DFT code, HSE06 single point with band energies (16 atoms, 63 k-points, bands at 2 k-points): 90 s on 16 vCPUs (AMD EPYC).", "Our DFT code, r²SCAN single point with band energies (16 atoms, 108 k-points, bands at 4 k-points): 35 s on 4 vCPUs (Intel Xeon).", "Our DFT code, r²SCAN DFPT Γ-point phonons, permittivity and Born charges with their ground state (16 atoms, 100 k-points, further k-points of its own for the field's response): 64 s on 16 vCPUs (AMD EPYC).", "pydefect, finite-size charge corrections, 47 runs: 2 to 4 s each on 4 vCPUs, summing to 1.8 min.", "Its runs, timed or not, include those on the perfect crystal, and the semilocal search for the defect's structures."]}}